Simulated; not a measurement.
{"formula": "ScAu2Zn2", "space_group": "P2_1/m", "property": "electric field gradients and quadrupole couplings", "method": {"name": "r²SCAN", "program": "dft", "known_error": "These runs use's own PAW data, which differ from the ground state's."}, "notes": ["The gradients are for atoms at rest. Vzz is the tensor's principal value of largest size. A coupling is the size of eQVzz/h, for the isotope's tabulated quadrupole moment Q (Stone, IAEA, INDC(NDS)-0833, 2021). A site's number counts its element's sites in the structure's order.", "Spin–orbit coupling is left out, which can move the gradients at and beside Au. In our tests it moved some heavy elements' by next to nothing, and Bi's in Bi₂Se₃ by over half."], "caution": "Some of these results are doubtful; see the notes after them.", "values": {"sites": {"Sc": {"Vzz_1e21_V_per_m2": -1.04, "asymmetry": 0.75, "isotope": "45Sc", "quadrupole_coupling_size_MHz": 5.55, "highest_NQR_line_MHz": 1.12}, "Au1": {"Vzz_1e21_V_per_m2": 11.7, "asymmetry": 0.27, "Vzz_axis": "at 37° to its shortest bond (to Sc)", "isotope": "197Au", "quadrupole_coupling_size_MHz": 154, "highest_NQR_line_MHz": 78.0}, "Au2": {"Vzz_1e21_V_per_m2": 4.82, "asymmetry": 0.85, "Vzz_axis": "along b", "isotope": "197Au", "quadrupole_coupling_size_MHz": 63.7, "highest_NQR_line_MHz": 35.5}, "Zn1": {"Vzz_1e21_V_per_m2": -1.11, "asymmetry": 0.19, "isotope": "67Zn", "quadrupole_coupling_size_MHz": 3.26, "highest_NQR_line_MHz": 0.972}, "Zn2": {"Vzz_1e21_V_per_m2": 2.7, "asymmetry": 0.24, "isotope": "67Zn", "quadrupole_coupling_size_MHz": 7.96, "highest_NQR_line_MHz": 2.36}}}, "structure": {"cell": {"a": 4.815, "b": 4.851, "c": 7.542, "beta": 108.32}, "sites": [["Sc", "2e", 0.1003, 0.25, 0.296], ["Au", "2e", 0.6947, 0.25, 0.4822], ["Au", "2e", 0.8924, 0.25, 0.8962], ["Zn", "2e", 0.311, 0.25, 0.7014], ["Zn", "2e", 0.481, 0.25, 0.0754]], "relaxed_in": "r²SCAN", "starting_structure": "a calculated one from the Alexandria database"}, "ground_state": {"method": "r²SCAN", "program": "dft", "energy_above_hull_meV_per_atom": 48, "magnetic_order": "none"}, "notes_on_the_results": {"notes": ["By Löwdin's projections in the DFT code, Au1's d orbitals hold 9.65 electrons, and dxy + dx²−y² − (dxz + dyz)/2 − dz² is +0.02, with z along the axis of Vzz; Au2's d orbitals hold 9.68 electrons, and dxy + dx²−y² − (dxz + dyz)/2 − dz² is +0.01, with z along the axis of Vzz. These counts move charge from anions to cations, so they compare only between sites with like neighbours, and to about 0.03 electron. A positive imbalance makes Vzz more positive, but uneven p orbitals, which aren't counted, often outweigh it.", "The gradient at Au1 and Au2 is less sure than the known error says. Those of linear gold(I) were 11 to 38% too small, and those of square-planar gold(III) up to 1.9 mm/s off, most of all where the measured one is near zero.", "At Sc, Zn1 and Zn2, a coarser mesh of k-points may change the gradient by up to a quarter, or by 0.04 × 10²¹ V/m² where it is small.", "Where the asymmetry is near 1, Vzz's sign and axis say little."]}, "run_times": {"this_property": ["r²SCAN single point with electric field gradients (10 atoms, 2,304 k-points): 83 s on 16 vCPUs (Intel Xeon).", "r²SCAN single point with electric field gradients on a coarser k-mesh as a check (10 atoms, 1,078 k-points): 2.1 min on 4 vCPUs (Intel Xeon).", "r²SCAN single point (10 atoms, 540 k-points): 23 s on 16 vCPUs (AMD EPYC).", "Together these used 37 vCPU-minutes."]}}